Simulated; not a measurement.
{"formula": "LaRh2SbP", "space_group": "P4/nmm", "property": "orbital make-up of the electronic states", "method": {"name": "r²SCAN, with Löwdin's projections of the states", "program": "our DFT code", "known_error": "In our tests on 61 crystals, our DFT code and VASP agreed within 0.05 eV on a centre and 1 point on a share nine times in ten, but another choice of orbitals often changes a share by 10 to 60% of itself, and typically moves a centre by 0.1 eV, or by 0.3 for an early metal's d and 0.7 for a metal's p."}, "notes": ["Our DFT code projects the states on free atoms' orbitals, made orthogonal by Löwdin's method, and our own script averages over energy, so counts and shares are approximate.", "A shell's centre is the mean energy of the middle 80% of its filled states, over all its element's atoms, and its marks are the means around their 10% and 90% points. Its count includes its share of the bonds, so a formally empty shell has one too.", "Energies are from the Fermi level, and states are counted down to −12 eV, or −17 for La 5d, Sb 5s, Sb 5p and P 3p. A shell may have gaps between its marks, so its centre is a mean and needn't be a level. Weight in a distant band can pull a mark far out, and the centre too.", "Densities of states are of both spins, and are converged to about 5%, except beside narrow peaks and in dips. Those at the Fermi level are averaged over about 0.1 eV, so beside a steep edge they take in its tail.", "The rest of the states lies in shells that aren't named, such as most elements' outer s, or in no orbital, as between the atoms. Most metals' empty p shells aren't projected on, so their neighbours' counts and shares take in part of that weight.", "The d shell of La is wide enough to take in part of the neighbours' states, so its weight in the filled states and at the Fermi level can be too high.", "The f shell of La is empty in the free atom, so its count is mixed in from other states, and its weight in the filled states and at the Fermi level depends much on the projection.", "These states are calculated without spin–orbit coupling, which would split Sb 5p."], "structure": {"origin_choice": 2, "cell": {"a": 4.38, "c": 10.115}, "sites": [["La", "2c", 0.25, 0.25, 0.2753], ["Rh", "2a", 0.75, 0.25, 0], ["Rh", "2c", 0.25, 0.25, 0.5921], ["Sb", "2c", 0.25, 0.25, 0.8556], ["P", "2b", 0.75, 0.25, 0.5]], "relaxed_in": "r²SCAN", "starting_structure": "a calculated one from the Open Quantum Materials Database"}, "values": {"filled_shells": {"La 5d": {"electrons_per_atom": 2.2, "centre_eV": -2.79, "lower_mark_eV": null, "upper_mark_eV": -0.4}, "La 4f": {"electrons_per_atom": 0.2, "centre_eV": -2.02, "lower_mark_eV": -5.8, "upper_mark_eV": -0.3}, "Rh 4d": {"electrons_per_atom": 8.4, "centre_eV": -2.9, "lower_mark_eV": -5.2, "upper_mark_eV": -1.2}, "Sb 5s": {"electrons_per_atom": 1.5, "centre_eV": -10.26, "lower_mark_eV": -10.7, "upper_mark_eV": -6.7}, "Sb 5p": {"electrons_per_atom": 3.3, "centre_eV": -3.83, "lower_mark_eV": -5.3, "upper_mark_eV": -1.0}, "P 3p": {"electrons_per_atom": 3.5, "centre_eV": -4.11, "lower_mark_eV": -6.4, "upper_mark_eV": -1.0}}, "states_at_the_fermi_level_per_eV_per_atom": 0.44, "mean_states_per_eV_per_atom_in_ranges_from_the_fermi_level": {"−1.5 to 0 eV": 0.61, "−0.3 to 0 eV": 0.48, "0 to 0.3 eV": 0.48, "0 to 1.5 eV": 0.4}, "shares_at_the_fermi_level_percent": {"Rh 4d": 43, "La 5d": 22, "Sb 5p": 15, "P 3p": 9, "La 4f": 4, "the rest": 6}, "states_at_the_fermi_level_per_eV_per_atom_of_its_element": {"La 5d": 0.49, "La 4f": 0.08, "Rh 4d": 0.48, "Sb 5s": 0.01, "Sb 5p": 0.33, "P 3p": 0.19}}, "ground_state": {"method": "r²SCAN", "program": "our DFT code", "energy_above_hull_meV_per_atom": 0, "magnetic_order": "none"}, "notes_on_the_results": {"notes": ["Part of La 5d lies far down, among the s bands, which pull its lower mark down to −8.6 eV, so that isn't given as a value.", "Within 1.5 eV of the Fermi level the density of states, per eV and atom and averaged over about 0.1 eV, is highest (0.94) at the lower end of that range. Within 1.5 eV of the Fermi level it is lowest (0.30) at +1.10 eV."]}, "run_times": {"this_property": ["Our DFT code, r²SCAN single point with density of states (10 atoms, 256 k-points, 1,575-point k-mesh for the density of states): 19 s on 16 vCPUs (AMD EPYC)."]}}